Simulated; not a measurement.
{"formula": "Sc3Ni4", "space_group": "R-3", "property": "electric field gradients and quadrupole couplings", "method": {"name": "r²SCAN", "program": "our DFT code", "known_error": "In our tests on 74 crystals, 83 quadrupole couplings of various elements lay typically 10% from the measured ones, and within 25% four times in five, though small ones can be far off."}, "notes": ["The gradients are for atoms at rest. Vzz is the tensor's principal value of largest size. A coupling is the size of eQVzz/h, for the isotope's tabulated quadrupole moment Q (Stone, IAEA, INDC(NDS)-0833, 2021). A site's number counts its element's sites in the structure's order."], "caution": "Some of these results are doubtful; see the notes after them.", "structure": {"cell": {"a": 11.803, "c": 5.181}, "sites": [["Sc", "18f", 0.0411, 0.2123, 0.2344], ["Ni", "3a", 0, 0, 0], ["Ni", "3b", 0, 0, 0.5], ["Ni", "18f", 0.052, 0.2688, 0.722]], "relaxed_in": "r²SCAN", "starting_structure": "a calculated one from the Alexandria database"}, "values": {"sites": {"Sc": {"Vzz_1e21_V_per_m2": -1.07, "asymmetry": 0.29, "Vzz_axis": "at 19° to its shortest bond (to Ni)", "isotope": "45Sc", "quadrupole_coupling_size_MHz": 5.68, "highest_NQR_line_MHz": 1.21}, "Ni1": {"Vzz_1e21_V_per_m2": -5.84, "asymmetry": 0.0, "isotope": "61Ni", "quadrupole_coupling_size_MHz": 22.9, "highest_NQR_line_MHz": 11.4}, "Ni2": {"Vzz_1e21_V_per_m2": -3.83, "asymmetry": 0.0, "isotope": "61Ni", "quadrupole_coupling_size_MHz": 15.0, "highest_NQR_line_MHz": 7.5}, "Ni3": {"Vzz_1e21_V_per_m2": -2.36, "asymmetry": 0.79, "isotope": "61Ni", "quadrupole_coupling_size_MHz": 9.26, "highest_NQR_line_MHz": 5.09}}}, "ground_state": {"method": "r²SCAN", "program": "our DFT code", "energy_above_hull_meV_per_atom": 64, "magnetic_order": "none"}, "notes_on_the_results": {"notes": ["The gradient at Ni1, Ni2 and Ni3 is less sure than the known error says. In our repeats of gradients over 0.3 × 10²¹ V/m² that passed our other checks, our DFT code's and VASP's sizes differed by over a quarter at 17 of 48 sites of Ni and 12 of 44 of Ir, against 4% of all others.", "At Ni1, Ni2 and Ni3, a coarser mesh of k-points may change the gradient by up to a quarter, or by 0.04 × 10²¹ V/m² where it is small."]}, "run_times": {"this_property": ["Our DFT code, r²SCAN single point with electric field gradients, 2 runs (14 atoms): 14 s (490 k-points) and 31 s (1,080 k-points) on 16 vCPUs (AMD EPYC)."]}}